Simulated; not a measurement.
{"property": "XPS core-level shifts at a defect", "host": "silicon", "formula": "Si", "space_group": "Fd-3m", "defect": "Ge on a site of Si next to Te on a site of Si", "symbol": "Ge_Si–Te_Si(+2)", "charge": 2, "series": ["Core-level shifts of Ge in silicon", "Core-level shifts of Te in silicon", "Core-level shifts of the host's atoms around a guest on a site of Si next to Te on a site of Si in silicon"], "method": "Every value is calculated by DFT, and not measured, in the plane-wave PAW program VASP 6.6.1. The cell has 216 sites, on a lattice from r²SCAN in our DFT code, with one mean-value k-point, a cutoff of 410 eV, a finer grid for the density than usual and the PAW files Ge_d_GW, Si_GW and Te_GW. The start is the lowest state of this charge in an earlier search of many sites, shapes and spins, in r²SCAN and HSE06. Its relaxation is in the meta-GGA r²SCAN, as a closed shell. That state's bonds, charges and core levels are used to choose at most three atoms, within 5.5 Å of the defect. On that structure, r²SCAN, the screened hybrid HSE06 and the GGA PBEsol give each one's binding energy as the difference of two total energies (ΔSCF), without and with a whole core hole. Its electron leaves the cell, the valence electrons relax, and the atoms and the other core electrons are held. The hole has no spin, and there is no spin–orbit coupling. Such an energy holds a constant of the PAW file, so only its shift is given, from a reference in the same supercell. Our own code aligns each cell with the perfect one by its far atoms' core levels, and takes out the potential of a charged defect's images, as Kumagai and Oba's point charges (Phys. Rev. B 89, 195205) in the crystal's calculated static permittivity. The warm-ups start from neutral atoms' density, which in a charged cell draws a harmless warning from VASP's mixer (BRMIX).", "definitions": "A positive shift is to a higher binding energy. It's that between two peaks of one sample, with one Fermi level, in the limit of few defects. A defect that moves the Fermi level also moves all the peaks together, which isn't counted. A charged defect's own potential is counted, with no screening by free carriers or by a nearby defect of the other sign. The initial-state part is from the Kohn–Sham core level in the ground state, and the screening part is the rest, which is negative where the electrons screen the hole better than at the reference. The final state is the one that an SCF with a closed shell reached, and there are no satellites, widths or intensities. Few atoms lie beside a dilute defect, so a shift doesn't show that its peak could be seen. A small v is a vacancy.", "lab_check": "This method missed its lab check, whose mark was a mean miss of 25%. On 36 shifts of a host's atom with one or two known bonds changed, r²SCAN's mean miss was 0.63 eV, or 56% of the measured shifts' mean size (59% in HSE06 and 52% in PBEsol). Of the 34 that were measured at 0.3 eV or more, it gave 33 the right sign and 1 almost no shift, but it gave the smaller shift of Si–H in silicon the wrong sign. All are lines of O, C, Si, Ge or As, so no metal's line was checked, and none was measured at a lone defect in a bulk crystal. They are of the same bond at a surface, at an interface or in a film, where its strain, screening and charge differ. Our shift was too large in 13 of the 14 where our defect was charged (mostly O–H), and too small in 15 of the 22 where it was neutral. On 6 shifts between two forms of a guest, mostly in heavily doped or implanted samples, r²SCAN's mean miss was 2.55 eV (89%), with every sign right. Most of that miss is from two shifts in SiO₂ between forms of opposite charge, which it made about 2.5 times too large.", "known_error": "In our tests in r²SCAN, a cell about twice as large moved 35 shifts at 16 charged defects by a mean 0.02 eV (1.5% of their mean size) and at most 0.08, and 12 shifts at 6 neutral ones by a mean 0.04 eV (6%) and at most 0.15, at a deep defect in silicon. A cutoff of 600 eV with harder PAW files for the light elements moved 20 shifts by a mean 0.01 eV (0.7%). Like atoms' core levels in the perfect cells differ by up to 0.04 eV, and mostly by under 0.01, so a shift of under 0.1 eV means little. Searching 61 defects again, with three times the random moves, found a lower state at 7 of their 183 stable charges (4%).", "notes": ["With one k-point, atoms that should be alike beside a deep defect in silicon can differ in their places and shifts, and the most shifted of them is the one given. ", "In our tests on a few gas molecules, the frozen core of this PAW file for Si made Si 2p shifts about 10% larger than all-electron ΔSCF's in PySCF with bonds to F or Cl, and about 20% with bonds to O."], "lines": [{"line": "Ge 2p", "atom": "Ge1", "which": "the defect's own Ge", "neighbours_in_r²SCAN": "3 Si at 2.39 Å and 1 Te at 2.69 Å", "against": "the line of Ge_Si(0) in the same crystal", "note": "With the hole the lowest empty level lies only 0.11 eV in PBEsol above the highest filled one, at this k-point. So some charge may have fallen towards that hole, or another final state may lie close by, and this shift is less sure.", "shift_eV": {"r²SCAN": 1.23, "HSE06": 1.3, "PBEsol": 1.12}, "agreement_between_methods": "The three methods agree on the sign. They span 0.18 eV, or 15% of their mean size.", "parts_in_r²SCAN_eV": {"initial_state": 1.24, "screening": -0.01}, "alignment_and_images_included_in_r²SCAN_eV": 0.46, "reference_sites_in_r²SCAN": [{"neighbours": "4 Si at 2.39 to 2.40 Å"}]}, {"line": "Te 3d", "atom": "Te2", "which": "the defect's own Te", "neighbours_in_r²SCAN": "3 Si at 2.61 to 2.62 Å and 1 Ge at 2.69 Å", "against": "the line of Te_Si(+2) in the same crystal", "note": "With the hole the far atoms feel only part of the charge that they do of a hole in the perfect crystal (67% in PBEsol). So some charge may have fallen towards that hole, or another final state may lie close by, and this shift is less sure. With the hole in the reference the far atoms feel only part of the charge that they do of a hole in the perfect crystal (72% in PBEsol). So some charge may have fallen towards that hole, or another final state may lie close by, and this shift is less sure.", "shift_eV": {"r²SCAN": -0.09, "HSE06": -0.09, "PBEsol": -0.08}, "agreement_between_methods": "The three methods agree that it's within 0.1 eV of zero. They span 0.01 eV.", "parts_in_r²SCAN_eV": {"initial_state": -0.08, "screening": -0.01}, "alignment_and_images_included_in_r²SCAN_eV": -0.01, "reference_sites_in_r²SCAN": [{"neighbours": "4 Si at 2.62 to 2.63 Å"}]}, {"line": "Si 2p", "atom": "Si7", "which": "the Si whose bonds the defect changes most, or one of several such, which is on or near a site of its own, 2.6 Å from the nearest part of the defect", "neighbours_in_r²SCAN": "3 Si at 2.34 to 2.35 Å and 1 Te at 2.62 Å", "against": "the line of Si in the perfect crystal", "note": "With the hole the lowest empty level lies only 0.12 eV in PBEsol above the highest filled one, at this k-point. So some charge may have fallen towards that hole, or another final state may lie close by, and this shift is less sure.", "shift_eV": {"r²SCAN": 1.26, "HSE06": 1.33, "PBEsol": 1.16}, "agreement_between_methods": "The three methods agree on the sign. They span 0.17 eV, or 14% of their mean size.", "parts_in_r²SCAN_eV": {"initial_state": 1.31, "screening": -0.05}, "alignment_and_images_included_in_r²SCAN_eV": 0.44, "reference_sites_in_r²SCAN": [{"neighbours": "4 Si at 2.36 Å"}]}], "structure_in_r²SCAN": {"shape": "One Ge lies 0.31 Å from a 4-fold site of Si, with 3 Si at 2.39 Å and 1 Te at 2.69 Å. One Te lies on a 4-fold site of Si, with 3 Si at 2.61 to 2.62 Å and 1 Ge at 2.69 Å. Those two atoms are 2.69 Å apart.", "largest_force_eV_per_Å": 0.02, "triplet_above_the_closed_shell_at_this_structure_and_k_point_eV": 0.87, "nearest_and_most_shifted_atoms": {"columns": "atom, x, y and z (Å from the defect's middle), and initial-state shift (eV; Ge 2p, Si 2p and Te 3d) from its own site in the perfect crystal, or for one of the defect's own atoms from its reference", "rows": ["Ge1 -0.779 0.772 0.780 +1.24", "Te2 0.780 -0.772 -0.779 -0.08", "Si3 -2.033 -0.826 2.033 +0.70", "Si4 0.819 2.029 2.030 +0.70", "Si5 -2.029 2.029 -0.818 +0.70", "Si6 2.282 0.751 -2.281 +1.30", "Si7 2.274 -2.279 0.749 +1.31", "Si8 -0.749 -2.279 -2.274 +1.31", "Si9 -3.352 0.611 3.352 +0.46", "Si10 -3.352 3.351 0.611 +0.45", "Si11 -0.611 3.351 3.352 +0.45", "Si12 -3.358 -2.133 0.599 +0.54", "Si13 -0.599 -2.133 3.358 +0.54", "Si14 3.529 -0.789 -3.529 +0.61", "Si15 2.130 0.597 3.355 +0.53", "Si16 -3.355 0.597 -2.130 +0.53", "Si17 0.735 2.001 -3.526 +0.63", "Si18 3.526 2.001 -0.734 +0.63"]}, "references": {"Ge_Si(0)": "One Ge lies on a 4-fold site of Si, with 4 Si at 2.39 to 2.40 Å.", "Te_Si(+2)": "One Te lies on a 4-fold site of Si, with 4 Si at 2.62 to 2.63 Å."}, "primitive_cell_Å": ["0.0000 2.7221 -2.7221", "-2.7221 -2.7221 0.0000", "0.0000 2.7221 2.7221"], "supercell_matrix": [[-3, -6, -3], [-3, 0, 3], [-3, 0, -3]], "nearest_image_Å": 16.3}, "run_times": ["r²SCAN relaxation in VASP, with core levels and a triplet's single point, 3 runs (216 atoms): 992 to 1,500 s each on 16 vCPUs (AMD EPYC).", "r²SCAN relaxation of the perfect cell in VASP, with core levels (216 atoms): 643 s on 16 vCPUs (AMD EPYC).", "r²SCAN single point in VASP, and its Bader charges in critic2 (216 atoms): 1,472 s on 16 vCPUs (AMD EPYC).", "r²SCAN single points without a core hole and with each, in VASP, from a semilocal warm-up, 4 runs (216 atoms): 648 to 1,194 s each on 16 vCPUs (AMD EPYC, Intel Xeon).", "HSE06 single point without a core hole, in VASP, from a semilocal warm-up, 4 runs (216 atoms): 1,165 to 1,934 s each on 16 vCPUs (AMD EPYC, Intel Xeon).", "HSE06 single point with a core hole, in VASP, from a semilocal warm-up, 6 runs (216 atoms): 1,073 to 1,956 s each on 16 vCPUs (AMD EPYC, Intel Xeon).", "PBEsol single points without a core hole and with each, in VASP, from a semilocal warm-up, 4 runs (216 atoms): 422 to 903 s each on 16 vCPUs (AMD EPYC, Intel Xeon).", "PBEsol single point without a core hole, in VASP, from a semilocal warm-up (216 atoms): 143 s on 16 vCPUs (Intel Xeon)."]}